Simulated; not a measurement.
{"formula": "YBi3O4Cl4", "space_group": "Pmm2", "property": "relaxed structure and formation energy", "method": {"name": "r²SCAN+rVV10", "program": "dft", "known_error": "On layered crystals in our tests, it missed measured formation enthalpies by 0.08 eV per atom and volumes by 1.9% on average. Its competing phases and elements may have used any of our builds. Put on one zero, their energies agreed within 0.13 meV per atom in nine of ten, but about one magnetic run in fifty ended in another state."}, "notes": ["A learned potential took the relaxation's first steps, and DFT finished it. No distortion of lower symmetry was looked for, except any that an order of spins or orbitals brings, so the crystal may be unstable against one.", "The values with spin–orbit coupling rest on a further run, with no atom moved. All the others leave it out. In our tests on four compounds of Pb, formation energies lay 0.12 eV per atom below measured enthalpies on average without the coupling, and 0.03 below with it.", "The hull is built from a list of measured and predicted phases of these elements, in the same method. Most of those were relaxed by a learned potential and then loosely by DFT, which in a few left the potential's cell as it was.", "In our tests the cohesive energies of 22 transition metals missed by 0.4 eV per atom on average, and a compound carries its elements' errors in proportion.", "Without spin–orbit coupling, which lowers free atoms of Tl, Pb, Bi and Po, the cohesive energy is too high.", "A label such as Bi1 counts that element's sites, in the structure's order.", "Our list of phases has no other structure of this formula, so none was compared.", "Without spin–orbit coupling, a wide gap in r²SCAN+rVV10 of an oxide of Bi is typically within about 10% of the measured edge of absorption.", "With spin–orbit coupling a gap in r²SCAN+rVV10 is usually too narrow, so it needn't be nearer the real one than the gap without."], "structure": {"cell": {"a": 3.849, "b": 7.765, "c": 7.338}, "sites": [["Y", "1a", 0, 0, 0], ["Bi", "1b", 0, 0.5, -0.003], ["Bi", "2h", 0.5, 0.2464, 0.663], ["O", "1c", 0.5, 0, 0.8292], ["O", "1d", 0.5, 0.5, 0.8341], ["O", "2g", 0, 0.2525, 0.834], ["Cl", "1a", 0, 0, 0.4747], ["Cl", "1b", 0, 0.5, 0.4726], ["Cl", "2h", 0.5, 0.2244, 0.1757]], "relaxed_in": "r²SCAN+rVV10", "before_relaxation": {"source": "a calculated one, made by putting other elements into a structure from the Materials Project or the Crystallography Open Database and relaxing it with the learned potential PET-OMat", "space_group": "Pmm2", "cell": {"a": 3.857, "b": 7.832, "c": 7.899}, "sites": [["Y", "1a", 0, 0, 0], ["Bi", "1b", 0, 0.5, 0.002], ["Bi", "2h", 0.5, 0.2467, 0.684], ["O", "1c", 0.5, 0, 0.8418], ["O", "1d", 0.5, 0.5, 0.8473], ["O", "2g", 0, 0.2529, 0.8479], ["Cl", "1a", 0, 0, 0.5062], ["Cl", "1b", 0, 0.5, 0.5024], ["Cl", "2h", 0.5, 0.2192, 0.1754]]}}, "values": {"formation_energy_eV_per_atom": -2.014, "energy_above_hull_meV_per_atom": 1, "cohesive_energy_eV_per_atom": 4.4, "band_gap_eV": 3.22, "gap_is_direct": true, "least_direct_gap_eV": 3.22, "density_g_per_cm3": 6.98, "volume_Å3_per_atom": 18.28, "magnetic_order": "none", "formation_energy_with_spin_orbit_eV_per_atom": -1.897, "band_gap_with_spin_orbit_eV": 2.78, "least_direct_gap_with_spin_orbit_eV": 2.78, "dimensions_of_bonding": 3, "is_polar": true, "nearest_neighbours_Å": {"Bi–O": 2.26, "Y–O": 2.3, "Y–Cl": 2.9, "Bi–Cl": 3.05}, "neighbours": {"Y": "4 O (2 at 2.30 and 2 at 2.31 Å) and 5 Cl (4 at 2.90 and 1 at 3.48 Å) [1 more Cl at 3.85 Å]", "Bi1": "4 O (2 at 2.26 and 2 at 2.27 Å) and 5 Cl (4 at 3.16 and 1 at 3.49 Å) [1 more Cl at 3.85 Å]", "Bi2": "4 O (1 at 2.27, 2 at 2.30 and 1 at 2.34 Å) and 4 Cl (2 at 3.05 and 2 at 3.09 Å) [1 more Cl at 3.58 Å]", "O1": "2 Bi at 2.27 Å and 2 Y at 2.30 Å", "O2": "4 Bi (2 at 2.27 and 2 at 2.34 Å)", "O3": "3 Bi (1 at 2.26 and 2 at 2.30 Å) and 1 Y at 2.31 Å", "Cl1": "4 Bi at 3.05 Å and 1 Y at 3.48 Å", "Cl2": "5 Bi (4 at 3.09 and 1 at 3.49 Å)", "Cl3": "2 Y at 2.90 Å and 2 Bi at 3.16 Å"}, "shortest_distances_of_other_pairs_Å": {"Y–Bi": 3.67, "Bi–Bi": 3.69, "Y–Y": 3.85}, "lowest_mixture_of_other_formulas": [{"formula": "YBi2O3Cl3", "space_group": "P2_1/m", "share_of_atoms": 0.75, "formation_energy_eV_per_atom": -2.186, "structure_is_from": "our own calculations"}, {"formula": "BiOCl", "space_group": "P4/nmm", "share_of_atoms": 0.25, "formation_energy_eV_per_atom": -1.504, "structure_is_from": "the Materials Project"}], "energy_above_that_mixture_meV_per_atom": 1}, "notes_on_the_results": {"notes": ["Through its 4 O and 5 Cl, Y shares faces with 2 Y and 2 Bi, edges with 4 Bi, and corners with 8 Bi. Through its 4 O and 5 Cl, Bi1 shares faces with 2 Y and 2 Bi, edges with 4 Bi, and corners with 4 Y and 4 Bi. Through its 4 O and 4 Cl, Bi2 shares faces with 4 Bi, edges with 2 Y and 2 Bi, and corners with 2 Y and 6 Bi.", "The crystal's strongest bonds, judged by their lengths, formed layers before its relaxation, and now form a three-dimensional network. A bond that joins them, Y–Cl, has shortened from 4.00 to 3.48 Å.", "The formation energy is relative to hcp Y (ferromagnetic in r²SCAN+rVV10, unlike the real metal; the moments lower that metal by about 40 meV per Y atom), rhombohedral Bi, O₂ molecules and Cl₂ molecules.", "No moments survive from a start with parallel spins.", "The band gap is direct, at the zone-boundary point k = (0, 0, 0.5). Here k is in the reciprocal axes of the conventional cell."]}, "run_times": {"relaxation_and_ground_state": ["r²SCAN+rVV10 single point, 2 runs (12 atoms): 11 s (45 k-points) and 17 s (54 k-points, spin-polarised) on 4 vCPUs.", "r²SCAN+rVV10 relaxation, 2 runs (12 atoms): 7 s (54 k-points, 7 steps) and 10 s (200 k-points, 2 steps) on 16 vCPUs (AMD EPYC).", "r²SCAN+rVV10 single point with band energies (12 atoms, 54 k-points, bands at 91 k-points): 7 s on 16 vCPUs (AMD EPYC).", "r²SCAN+rVV10 single point with band energies (12 atoms, 54 k-points, bands at 25 k-points): 13 s on 4 vCPUs (AMD EPYC).", "r²SCAN+rVV10+SOC single point with band energies, 2 runs (12 atoms, 45 k-points): 7 s (with a search for the band edges over many further k-points) and 12 s (bands at 11 k-points) on 16 vCPUs.", "Together these used 14 vCPU-minutes."]}}